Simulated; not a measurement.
{"formula": "AcSF", "space_group": "P4/nmm", "property": "point defect", "of": {"defect": "Cl on S's site"}, "method": {"name": "HSE06 supercell at one k-point, with the atoms held where r²SCAN left them after a search in PBEsol, and corrected for its size", "program": "VASP 6.6.1, with our DFT code for the band gap and the permittivities, and pydefect 0.10.1 for the correction", "known_error": "Twenty donors' levels were 0.13 eV from measured ones on average, but the eight deeper than 0.1 eV were 0.3 off and the worst 1.2."}, "notes": ["Charges from +1 to −1 were calculated, in a supercell of 48 atoms whose images lie 11.0 Å apart. There, at one mean-value k-point, away from Γ, VASP relaxed ten defect structures with PBEsol, and then, with r²SCAN, the best at each charge that the defect held. A relaxation stops, often at its first step in the second functional, once it is predicted to gain under 4 meV more in the first or 8 meV in the second, and that gain is counted. One that runs out of steps may have up to 50 meV left. The size correction (after Kumagai and Oba) uses a static permittivity of 15.4 to 15.9 by axis.", "Only the nearest neighbours are listed, so longer bonds may be left out.", "The remaining notes are on the crystal's structure and ground state.", "The gap in r²SCAN is typically 20 to 30% too narrow, by our tests."], "caution": "Some of these results are doubtful; see the notes after them.", "values": {"host_band_gap_eV": 2.92, "stable_charges": [1, 0], "transition_levels": [{"charges": "+1/0", "above_valence_band_eV": 2.89, "below_conduction_band_eV": 0.02, "kind": "shallow donor"}]}, "structure": {"origin_choice": 2, "cell": {"a": 4.218, "c": 7.1}, "sites": [["Ac", "2c", 0.25, 0.25, 0.2299], ["S", "2c", 0.25, 0.25, 0.6566], ["F", "2a", 0.75, 0.25, 0]], "relaxed_in": "r²SCAN", "starting_structure": "a guess, made by putting other elements into another crystal's structure, and relaxing or resizing it with learned potentials"}, "ground_state": {"method": "r²SCAN", "program": "our DFT code", "energy_above_hull_meV_per_atom": 0, "magnetic_order": "none"}, "notes_on_the_results": {"notes": ["VASP then ran HSE06 on two of the defect's structures and on the perfect cell, with the atoms held. Those are the states that were stable in r²SCAN or might become so, and the hybrid hasn't tested any other charge. The valence-band top is the perfect cell's highest level, moved by r²SCAN's step from its k-point to the true top, and the gap of 2.9 eV is HSE06's by our DFT code. These values leave out spin–orbit coupling, which narrows the ground state's gap by 0.07 eV.", "As the Fermi level rises through the gap, the defect's charge goes from +1 to 0. (+1/0) is shallow: no deeper state of its electron was found, and a hydrogen-like model with a calculated band mass of 0.43 free-electron masses binds it by roughly 0.024 eV. No negative state was found to be stable in the gap.", "Counting from the valence-band top, the study from r²SCAN's energies, in the same gap, has (+1/0) shallow, about 0.024 eV from the conduction-band bottom by a hydrogen-like model.", "At a charge of +1, it has 5 Ac at 3.12 to 3.18 Å, 4 F at 3.17 Å and 4 S at 3.65 Å, where S had 5 Ac at 3.03 to 3.09 Å, 4 F at 3.22 Å and 4 S at 3.72 Å.", "In HSE06 some of the charge is in a band at a charge of 0, so that state is left out.", "At a charge of −1 the extra electrons spread widely from each of the search's usual starting structures that settled in PBEsol, whose conduction band lies too low. So four distorted starting structures were relaxed again at a k-point where that band lies 0.68 eV higher. None gave a settled structure with those electrons localised in the gap. A DX centre isn't ruled out.", "These further numbers aren't settled. A state at a charge of 0 isn't counted, since some of the charge is in a band. If it is counted, then by HSE06's own states, at +1 and 0, (+1/0) lies 0.38 eV inside the conduction band. The energy of so spread an electron depends on the cell. At its one k-point, the perfect crystal's lowest empty level lies 0.67 eV above the conduction-band bottom, and the electron gains up to 0.13 eV by exchange with itself.", "A shallow level's depth isn't the hybrid's own, since the model takes its mass and permittivity from the study in r²SCAN. HSE06 often makes so wide a gap too narrow, by a few tenths of an eV or, in the widest, by over 2 eV, so levels may lie further from one edge or both than is given, and one just inside the true gap may be missed."]}, "run_times": {"this_property": ["Our DFT code, r²SCAN single point (6 atoms, 64 k-points): 4 s on 4 vCPUs (Intel Xeon).", "Our DFT code, HSE06 single point with band energies (6 atoms, 64 k-points, bands at 1 k-point): 24 s on 16 vCPUs (AMD EPYC).", "Our DFT code, r²SCAN single point with band energies (6 atoms, 144 k-points, bands at 4 k-points): 7 s on 4 vCPUs (Intel Xeon).", "Our DFT code, r²SCAN DFPT Γ-point phonons, permittivity and Born charges with their ground state (6 atoms, 128 k-points, 128-point k-mesh for the field's response in a reduced basis, 864-point k-mesh for the sum of the electric susceptibility): 65 s on 16 vCPUs (Intel Xeon).", "pydefect, finite-size charge corrections, 10 runs: 2 to 3 s each on 4 vCPUs, summing to 23 s.", "Its runs, timed or not, include those on the perfect crystal, and the semilocal search for the defect's structures."]}}